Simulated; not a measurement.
{"material": "amorphous SiO₂/largely crystalline HfO₂ with an oxide layer of 50% Ac and 50% Ce, at 3.6×10¹⁴ cations/cm²", "family": "thinner and thicker dipole layers between amorphous silica and largely crystalline hafnia", "design": {"dopant": "Ce", "codopant": "Ac", "share": 50, "cations": 4}, "added_cations_1e14_per_cm2": {"Ac": 1.81, "Ce": 1.81}, "method": "Learned potentials made this structure. NEP89 quenched the two films, and PET-MAD relaxed them, and then, with every mass set to 25 u, melted the middle of the stack at 5000 K, held it at 3200 K for 4.5 ps, cooled it to 1400 K in 9 ps and then to 100 K, and relaxed it. r²SCAN at 500 eV (PAW, Γ point, dipole correction) then relaxed it for up to 12 steps, towards 0.12 eV/Å. Atoms tagged 0 stayed where the potentials put them, and those tagged 2 moved as one body. The undoped stacks' and crystalline oxides' values were calculated beforehand in the DFT code, with the same PAW files. A threshold shift is the vacuum step of a blank, which is the same stack with a layer of HfO₂, less this stack's. The blank's layer has as many cations as this one. What HSE06 adds to the blank is taken from a blank with eight. No cell was tested for whether bonds still join the silica to the hafnia.", "check_against_measurements": "At this dose the method failed its check. With La, Al and Y, mean shifts from the blank were 0.165 V off, where predicting no shift gives 0.166, though the three came out in the measured order. From the stack with no layer, which wasn't the check's zero, they were 0.05 V off. The measured values were interpolated or scaled from other doses, and the other elements and quantities are unchecked at this one. No measured shift was compared for Ac. No measured shift was compared for Ce.", "limits": "There is no silicon channel, gate metal or fixed charge, and the layer was put at the interface by hand. The potentials have no explicit long-range electrostatics. PET-MAD's energies favour large dipoles more than r²SCAN's do, so it probably exaggerates differences between layers. The slab's free faces can set its gap. The melt's height is fixed by an assumed volume for each oxide, which the added thickness mostly repeats.", "note": "This is one small glass. Its step scatters from glass to glass by 0.6 to 1.2 V, depending on the layer, so only the mean of many is a prediction. A state's shares are as the DFT code divides it among the atoms, and another division would give other shares.", "zero_of_the_shifts": "The blank only adds HfO₂ to HfO₂, which should shift nothing, yet its vacuum step lies 0.21 ± 0.05 V from that of the stack with no layer, for an unknown cause. So the zero of these shifts is unsure by about that much, and those from the blank were mostly more negative than the measured ones.", "threshold_shift_of_all_cells_V": {"mean": -0.385, "standard_error": 0.079, "cells": 124, "mean_from_the_stack_with_no_layer": -0.179}, "r2SCAN": {"vacuum_step_hafnia_less_silica_eV": -0.87, "slab_gap_eV": 2.002, "highest_filled_state_shares": {"O": 0.95, "Si": 0.0, "Hf": 0.05, "Ce": 0.0, "Ac": 0.0}, "lowest_empty_state_shares": {"O": 0.03, "Si": 0.0, "Hf": 0.0, "Ce": 0.97, "Ac": 0.0}, "threshold_shift_V": -0.129, "largest_force_left_eV_per_angstrom": 0.075, "dopants": {"Ac": {"effective_coordination_number": 5.35, "oxygen_bond_angstrom": 2.44, "share_of_its_oxygens_on_Si": 0.5, "share_of_its_oxygens_on_Hf": 0.58}, "Ce": {"effective_coordination_number": 4.34, "oxygen_bond_angstrom": 2.196, "share_of_its_oxygens_on_Si": 0.55, "share_of_its_oxygens_on_Hf": 0.55}}, "Si_O_Si_bridges": 43, "oxygens_on_one_Si": 10, "O_O_bonds": 0}, "structure_from_the_learned_potentials": {"cell_angstrom": [10.5, 10.5, 28.0], "elements": "O O Si O O O O Si Si O O Si O O O Si O O Si Si Si O O Si O O O Si O O Si Si O O O O O Si Si O O O Si Si O O Si O O Si O O O O O O O O O Si O Si Si O O O O Si Si O O Si O Hf O Hf O Hf Hf O O Hf Hf O O O O Hf O O O O O O O Hf O Hf O Hf O Hf O O Hf O O Hf O O O Hf O Hf O O O O O Hf O O O Hf O O O O Hf Hf O Hf Hf Hf O O O Hf O O O O O Hf O Ce O O O Ac O Ce O Ac O", "tags": "01110100010100111001001000001100110001001010111011101010000110101111011111221112112122221122211211111212211122222222111112111212122112122221122211111111111", "positions_angstrom": [[2.293, 9.936, 7.084], [7.821, 0.436, 9.966], [6.061, 9.194, 13.55], [4.211, 3.527, 10.67], [10.026, 10.475, 7.289], [0.497, 4.674, 11.785], [7.614, 9.796, 5.98], [3.198, 8.731, 6.49], [0.568, 2.601, 8.557], [4.276, 1.819, 12.561], [9.346, 1.275, 5.192], [4.197, 0.409, 11.773], [1.461, 1.271, 8.565], [9.196, 4.045, 5.324], [6.305, 3.459, 12.286], [6.721, 5.982, 9.64], [7.277, 9.037, 12.523], [6.15, 9.936, 8.136], [1.002, 10.329, 7.984], [7.698, 3.842, 11.617], [3.392, 6.002, 7.366], [3.493, 7.612, 7.642], [8.549, 4.77, 12.644], [0.441, 7.893, 5.689], [5.853, 1.203, 6.174], [0.282, 7.858, 7.331], [1.754, 5.787, 7.432], [6.083, 5.442, 6.631], [7.478, 4.588, 10.176], [5.182, 0.357, 10.475], [0.398, 6.431, 8.141], [9.341, 2.633, 6.113], [5.25, 5.932, 10.364], [2.66, 3.826, 15.613], [2.081, 8.043, 5.418], [0.166, 2.857, 7.015], [4.703, 9.292, 6.008], [4.026, 4.956, 9.961], [6.062, 10.117, 6.52], [10.09, 9.16, 5.108], [2.677, 5.645, 10.551], [6.029, 2.026, 8.635], [1.374, 4.79, 15.386], [9.2, 10.286, 5.884], [0.982, 9.49, 9.425], [1.205, 3.84, 9.364], [1.198, 10.064, 10.962], [9.614, 5.577, 7.546], [10.245, 0.431, 11.142], [4.697, 3.345, 12.225], [9.68, 2.25, 9.305], [6.267, 6.156, 8.074], [4.699, 9.775, 12.815], [4.55, 5.86, 6.165], [2.646, 0.238, 11.241], [10.116, 6.56, 5.178], [7.469, 5.895, 5.858], [5.995, 3.833, 6.635], [8.076, 2.392, 7.093], [6.288, 0.555, 9.329], [6.738, 10.272, 14.683], [9.087, 5.544, 5.969], [9.066, 1.379, 10.484], [3.85, 4.76, 8.336], [0.98, 8.903, 12.05], [0.972, 7.453, 17.028], [7.655, 7.189, 10.019], [1.188, 5.073, 10.416], [6.465, 2.39, 7.117], [8.519, 2.431, 11.564], [0.349, 6.351, 9.745], [10.073, 5.14, 13.054], [6.302, 4.604, 19.16], [9.678, 3.236, 17.417], [4.567, 0.536, 20.882], [8.059, 1.798, 22.461], [4.794, 2.245, 17.549], [0.991, 6.008, 18.697], [2.718, 8.66, 17.414], [6.305, 2.949, 22.89], [7.551, 2.208, 17.761], [8.14, 0.676, 18.838], [9.806, 4.383, 21.359], [4.448, 4.766, 17.304], [4.567, 5.785, 20.877], [9.812, 0.507, 22.835], [1.056, 0.541, 20.878], [4.561, 7.045, 22.458], [9.88, 9.392, 14.965], [2.641, 8.908, 15.306], [9.815, 8.198, 22.888], [8.063, 8.514, 21.075], [4.564, 8.512, 21.07], [4.094, 4.486, 13.172], [8.151, 4.683, 17.214], [4.56, 1.798, 22.461], [9.786, 1.893, 18.96], [4.512, 6.16, 18.752], [1.122, 2.384, 17.381], [6.298, 3.715, 17.29], [4.306, 9.961, 17.183], [1.057, 1.798, 22.46], [2.715, 7.173, 18.943], [1.056, 3.265, 21.069], [1.059, 7.048, 22.455], [2.804, 9.845, 19.232], [0.167, 4.381, 14.36], [2.964, 3.268, 17.624], [6.316, 0.507, 22.833], [4.559, 3.259, 21.066], [2.809, 5.756, 22.82], [9.812, 9.635, 21.362], [8.055, 5.791, 20.878], [2.808, 4.378, 21.356], [8.057, 3.264, 21.071], [1.051, 5.789, 20.875], [2.844, 1.847, 19.1], [2.651, 4.608, 19.134], [6.325, 10.222, 19.148], [9.894, 8.606, 17.567], [9.874, 7.196, 19.073], [2.81, 8.196, 22.886], [2.078, 6.139, 14.801], [4.457, 0.613, 18.76], [9.866, 4.625, 19.17], [6.31, 5.756, 22.834], [9.763, 9.855, 19.238], [6.31, 8.197, 22.892], [1.076, 0.854, 18.778], [6.315, 9.631, 21.364], [8.067, 0.54, 20.88], [8.618, 0.346, 15.243], [8.095, 6.081, 18.69], [6.308, 4.382, 21.361], [4.233, 7.239, 16.926], [9.807, 2.949, 22.888], [2.81, 0.506, 22.829], [8.061, 7.045, 22.462], [2.808, 2.947, 22.886], [5.658, 7.858, 14.393], [8.369, 10.129, 17.068], [1.062, 8.515, 21.064], [9.806, 5.757, 22.83], [2.813, 9.631, 21.361], [10.1, 6.743, 13.206], [4.452, 5.589, 14.983], [0.668, 4.856, 16.89], [6.279, 7.118, 18.745], [1.028, 9.985, 17.334], [9.054, 8.206, 11.45], [6.059, 4.441, 15.4], [1.154, 8.19, 14.301], [9.292, 2.087, 15.746], [6.237, 8.581, 16.69], [8.336, 7.421, 17.107]]}, "structure_after_r2SCAN": {"cell_angstrom": [10.5, 10.5, 28.0], "elements": "O O Si O O O O Si Si O O Si O O O Si O O Si Si Si O O Si O O O Si O O Si Si O O O O O Si Si O O O Si Si O O Si O O Si O O O O O O O O O Si O Si Si O O O O Si Si O O Si O Hf O Hf O Hf Hf O O Hf Hf O O O O Hf O O O O O O O Hf O Hf O Hf O Hf O O Hf O O Hf O O O Hf O Hf O O O O O Hf O O O Hf O O O O Hf Hf O Hf Hf Hf O O O Hf O O O O O Hf O Ce O O O Ac O Ce O Ac O", "tags": "01110100010100111001001000001100110001001010111011101010000110101111011111221112112122221122211211111212211122222222111112111212122112122221122211111111111", "positions_angstrom": [[2.293, 9.936, 7.084], [7.766, 0.415, 9.967], [5.633, 9.022, 13.472], [4.152, 3.494, 10.633], [10.026, 10.475, 7.289], [0.38, 4.705, 11.777], [7.614, 9.796, 5.98], [3.198, 8.731, 6.49], [0.568, 2.601, 8.557], [4.129, 1.768, 12.537], [9.346, 1.275, 5.192], [4.026, 0.391, 11.701], [1.461, 1.271, 8.565], [9.196, 4.045, 5.324], [6.149, 3.409, 12.321], [6.677, 5.902, 9.635], [6.776, 8.72, 12.416], [6.15, 9.936, 8.136], [1.002, 10.329, 7.984], [7.501, 3.779, 11.555], [3.392, 6.002, 7.366], [3.493, 7.612, 7.642], [8.325, 4.82, 12.467], [0.441, 7.893, 5.689], [5.853, 1.203, 6.174], [0.282, 7.858, 7.331], [1.754, 5.787, 7.432], [6.083, 5.442, 6.631], [7.261, 4.404, 10.068], [5.112, 0.358, 10.468], [0.398, 6.431, 8.141], [9.341, 2.633, 6.113], [5.201, 5.935, 10.36], [2.164, 3.801, 15.524], [2.081, 8.043, 5.418], [0.166, 2.857, 7.015], [4.703, 9.292, 6.008], [3.982, 4.945, 9.969], [6.062, 10.117, 6.52], [10.09, 9.16, 5.108], [2.636, 5.622, 10.58], [6.029, 2.026, 8.635], [0.919, 4.813, 15.334], [9.2, 10.286, 5.884], [0.902, 9.475, 9.392], [1.185, 3.835, 9.382], [1.085, 10.054, 10.925], [9.614, 5.577, 7.546], [10.161, 0.451, 11.11], [4.537, 3.3, 12.216], [9.657, 2.262, 9.29], [6.267, 6.156, 8.074], [4.33, 9.681, 12.715], [4.55, 5.86, 6.165], [2.505, 0.288, 11.115], [10.116, 6.56, 5.178], [7.469, 5.895, 5.858], [5.995, 3.833, 6.635], [8.076, 2.392, 7.093], [6.228, 0.557, 9.332], [6.316, 10.141, 14.548], [9.087, 5.544, 5.969], [9.003, 1.402, 10.452], [3.85, 4.76, 8.336], [0.859, 8.901, 12.006], [0.41, 7.458, 16.996], [7.736, 6.989, 10.03], [1.134, 5.082, 10.427], [6.465, 2.39, 7.117], [8.376, 2.4, 11.538], [0.346, 6.363, 9.734], [9.818, 5.202, 12.922], [5.726, 4.609, 19.101], [9.128, 3.241, 17.321], [3.981, 0.563, 20.817], [7.473, 1.825, 22.396], [4.226, 2.276, 17.519], [0.44, 6.01, 18.651], [2.158, 8.671, 17.382], [5.719, 2.976, 22.825], [6.968, 2.17, 17.639], [7.579, 0.669, 18.742], [9.219, 4.41, 21.294], [3.893, 4.792, 17.214], [3.98, 5.813, 20.811], [9.226, 0.534, 22.77], [0.47, 0.568, 20.812], [3.975, 7.072, 22.393], [9.418, 9.636, 14.418], [2.153, 8.955, 15.283], [9.228, 8.226, 22.823], [7.476, 8.541, 21.01], [3.978, 8.54, 21.004], [3.831, 4.424, 13.108], [7.594, 4.678, 17.184], [3.974, 1.825, 22.396], [9.202, 1.901, 18.858], [3.945, 6.173, 18.682], [0.564, 2.381, 17.303], [5.741, 3.713, 17.238], [3.718, 10.002, 17.144], [0.47, 1.825, 22.395], [2.146, 7.195, 18.913], [0.47, 3.292, 21.003], [0.472, 7.076, 22.39], [2.207, 9.876, 19.169], [-0.264, 4.438, 14.286], [2.398, 3.29, 17.555], [5.73, 0.534, 22.768], [3.973, 3.287, 21.001], [2.222, 5.783, 22.755], [9.226, 9.662, 21.296], [7.469, 5.818, 20.812], [2.221, 4.406, 21.291], [7.47, 3.291, 21.005], [0.464, 5.816, 20.81], [2.257, 1.875, 19.034], [2.099, 4.629, 19.072], [5.754, 10.25, 19.057], [9.343, 8.576, 17.596], [9.314, 7.2, 19.075], [2.223, 8.223, 22.821], [1.64, 6.171, 14.791], [3.872, 0.649, 18.707], [9.313, 4.639, 19.102], [5.724, 5.783, 22.769], [9.186, 9.874, 19.195], [5.723, 8.224, 22.826], [0.501, 0.866, 18.698], [5.729, 9.658, 21.299], [7.481, 0.567, 20.814], [8.135, 0.394, 15.118], [7.533, 6.078, 18.642], [5.722, 4.41, 21.295], [3.685, 7.282, 16.908], [9.221, 2.977, 22.823], [2.223, 0.534, 22.763], [7.475, 7.073, 22.397], [2.222, 2.974, 22.821], [5.131, 7.754, 14.371], [7.928, 10.124, 16.94], [0.475, 8.542, 20.999], [9.22, 5.784, 22.765], [2.226, 9.658, 21.296], [9.833, 6.806, 13.065], [3.983, 5.609, 14.912], [0.194, 4.858, 16.829], [5.724, 7.123, 18.697], [0.431, 9.981, 17.255], [8.766, 8.421, 11.425], [5.565, 4.43, 15.358], [0.717, 8.265, 14.222], [8.75, 2.162, 15.634], [5.69, 8.644, 16.673], [7.799, 7.42, 17.071]]}, "run_times": ["melt and quench of 2 cells with the learned potential PET-MAD, 64 runs (155 atoms): 1,849 to 4,348 s each on 4 vCPUs (AMD EPYC, Intel Xeon).", "r²SCAN relaxation, 128 runs (155 atoms): 403 to 8,822 s each on 16 vCPUs (AMD EPYC, Intel Xeon).", "HSE06 single point, 4 runs (155 atoms): 722 to 1,228 s each on 16 vCPUs (AMD EPYC, Intel Xeon)."]}